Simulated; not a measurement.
{"formula": "CaPdBi2", "space_group": "P4/nmm", "property": "plasma frequency and Fermi velocity", "method": {"name": "r²SCAN+rVV10", "program": "The DFT code and BoltzTraP2 26.3.1", "known_error": "In our tests on 28 metals, its plasma frequencies missed the measured ones by 13% in the median and were mostly too high, most of all in the magnets Fe and FeSn, at 1.7 and 2.6 times the measured."}, "notes": ["BoltzTraP2 interpolated the bands from 1617 irreducible k-points. The sums over the Fermi surface are at 300 K, without spin–orbit coupling. The plasma frequency is Drude's, unscreened. All electrons are taken to have one mean free path λ, which isn't calculated. Correlations that make electrons heavier are left out."], "structure": {"origin_choice": 2, "cell": {"a": 4.64, "c": 9.554}, "sites": [["Ca", "2c", 0.25, 0.25, 0.2352], ["Pd", "2a", 0.75, 0.25, 0], ["Bi", "2b", 0.75, 0.25, 0.5], ["Bi", "2c", 0.25, 0.25, 0.8399]], "relaxed_in": "r²SCAN+rVV10", "starting_structure": "a calculated one from the Alexandria database"}, "values": {"plasma_frequency_eV": 4.84, "rms_fermi_velocity_1e5_m_per_s": 7.14, "resistivity_times_mean_free_path_1e-16_ohm_m2": 17.5, "lowest_plasma_frequency_eV": 2.22, "highest_plasma_frequency_eV": 5.71, "resistivity_times_mean_free_path_along_best_axis_1e-16_ohm_m2": 13.0, "resistivity_times_mean_free_path_along_worst_axis_1e-16_ohm_m2": 56.9}, "ground_state": {"method": "r²SCAN+rVV10", "program": "dft", "energy_above_hull_meV_per_atom": 23, "magnetic_order": "none"}, "notes_on_the_results": {"notes": ["The plasma frequency is 5.71 eV in the ab plane and 2.22 along c, with a root mean square of 4.84. On their own k-mesh, these sums have 0.45 states per eV and atom at the Fermi level.", "The resistivity times λ is 13.0 × 10⁻¹⁶ Ω m² in the ab plane and 56.9 along c, with a harmonic mean of 17.5."]}, "run_times": {"this_property": ["r²SCAN+rVV10 single point with band energies (8 atoms, 216 k-points, bands at 50 k-points): 25 s on 4 vCPUs (AMD EPYC).", "r²SCAN+rVV10 single point with band energies, 8 runs (8 atoms, 216 k-points): from 11 s (bands at 108 k-points) to 88 s (bands at 1,617 k-points) on 16 vCPUs (AMD EPYC), summing to 3.7 min.", "BoltzTraP2, band interpolation and Boltzmann transport, 5 runs (8 atoms, 6 bands): from 6 s (50 irreducible k-points) to 26 s (1,617 irreducible k-points) on 4 vCPUs (AMD EPYC), summing to 56 s.", "Together these used 65 vCPU-minutes."]}}